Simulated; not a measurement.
{"formula": "ZrTiPt2Sn2", "space_group": "Pm", "property": "Bader charges", "method": {"name": "r²SCAN, with Bader's analysis of the density", "program": "our DFT code", "known_error": "In our tests on over 100 crystals, our DFT code's and VASP's mean charges of an element differed by 0.01 e in the median, and by about 0.3 e at most, in perchlorates, where our DFT code's match a calculation with all the electrons."}, "notes": ["Sites are numbered by element in the order of the structure's list, and are given only where an element's atoms differ by 0.05 e or more.", "A Bader charge is not an oxidation state: in a salt it's usually smaller, and in an alloy it also counts how the atoms share the space.", "Our own script averages the atoms' charges, and gives any maximum of the density on a bond between two like atoms of a non-metal or metalloid to those atoms.", "The values leave out spin–orbit coupling.", "The remaining notes are on the crystal's structure and ground state.", "In an intermetallic compound, boride, carbide or silicide of a transition metal, the gap in r²SCAN can be too wide as well as too narrow.", "With spin–orbit coupling a gap in r²SCAN is usually too narrow, so it needn't be nearer the real one than the gap without."], "caution": "The crystal's structure or ground state is in some doubt; see the notes after the results.", "values": {"mean_charges_e": {"Zr": 1.75, "Ti": 1.55, "Pt": -1.91, "Sn": 0.26}, "charges_of_unlike_sites_e": {"Sn1": 0.3, "Sn2": 0.24, "Sn3": 0.36, "Sn4": 0.26, "Sn5": 0.17, "Sn6": 0.3, "Sn7": 0.19, "Sn8": 0.24}, "mean_basin_volumes_Å3": {"Zr": 14.6, "Ti": 11.3, "Pt": 26.9, "Sn": 22.3}}, "structure": {"cell": {"a": 8.89, "b": 4.446, "c": 13.334, "beta": 109.46}, "sites": [["Zr", "1a", 0, 0, 0], ["Zr", "1a", 0.2504, 0, 0.4985], ["Zr", "1a", 0.5012, 0, 0], ["Zr", "1b", 0.1243, 0.5, 0.7481], ["Ti", "1a", 0.7479, 0, 0.4967], ["Ti", "1b", 0.3761, 0.5, 0.2499], ["Ti", "1b", 0.6243, 0.5, 0.7466], ["Ti", "1b", 0.8748, 0.5, 0.2501], ["Pt", "1a", 0.1865, 0, 0.8741], ["Pt", "1a", 0.4402, 0, 0.3715], ["Pt", "1a", 0.6869, 0, 0.8699], ["Pt", "1a", 0.9328, 0, 0.3727], ["Pt", "1b", 0.0639, 0.5, 0.1298], ["Pt", "1b", 0.3182, 0.5, 0.6244], ["Pt", "1b", 0.5666, 0.5, 0.1292], ["Pt", "1b", 0.8064, 0.5, 0.6199], ["Sn", "1a", 0.1257, 0, 0.2513], ["Sn", "1a", 0.3787, 0, 0.7488], ["Sn", "1a", 0.6263, 0, 0.2508], ["Sn", "1a", 0.8686, 0, 0.7438], ["Sn", "1b", 0.2522, 0.5, 0.0038], ["Sn", "1b", 0.5019, 0.5, 0.4954], ["Sn", "1b", 0.7503, 0.5, 0.9988], ["Sn", "1b", 0.9948, 0.5, 0.4965]], "relaxed_in": "r²SCAN", "starting_structure": "a calculated one from the Open Quantum Materials Database"}, "ground_state": {"method": "r²SCAN", "program": "our DFT code", "energy_above_hull_meV_per_atom": 12, "magnetic_order": "none"}, "notes_on_the_results": {"notes": ["The remaining notes are on the crystal's structure and ground state.", "The ground state's band edges weren't searched for again with spin–orbit coupling, so its gap with that may be too wide."]}, "run_times": {"this_property": ["Our DFT code, r²SCAN single point with Bader charges (24 atoms, 72 k-points): 51 s on 16 vCPUs (AMD EPYC)."]}}